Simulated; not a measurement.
{"formula": "PtCuSb", "space_group": "Cmce", "property": "plasma frequency and Fermi velocity", "method": {"name": "r²SCAN", "program": "The DFT code and BoltzTraP2 26.3.1", "known_error": "In our tests on 28 metals, its plasma frequencies missed the measured ones by 13% in the median and were mostly too high, most of all in the magnets Fe and FeSn, at 1.7 and 2.6 times the measured."}, "notes": ["BoltzTraP2 interpolated the bands from 1122 irreducible k-points. The sums over the Fermi surface are at 300 K, without spin–orbit coupling. The plasma frequency is Drude's, unscreened. All electrons are taken to have one mean free path λ, which isn't calculated. Correlations that make electrons heavier are left out."], "structure": {"cell": {"a": 5.395, "b": 12.031, "c": 6.507}, "sites": [["Pt", "8f", 0, 0.1179, 0.0641], ["Cu", "8e", 0.25, 0.4594, 0.25], ["Sb", "8f", 0, 0.1647, 0.4696]], "relaxed_in": "r²SCAN", "starting_structure": "a calculated one from the Alexandria database"}, "values": {"plasma_frequency_eV": 4.62, "rms_fermi_velocity_1e5_m_per_s": 6.34, "resistivity_times_mean_free_path_1e-16_ohm_m2": 15.6, "lowest_plasma_frequency_eV": 3.19, "highest_plasma_frequency_eV": 5.25, "resistivity_times_mean_free_path_along_best_axis_1e-16_ohm_m2": 12.0, "resistivity_times_mean_free_path_along_worst_axis_1e-16_ohm_m2": 30.0}, "ground_state": {"method": "r²SCAN", "program": "dft", "energy_above_hull_meV_per_atom": 102, "magnetic_order": "none"}, "notes_on_the_results": {"notes": ["The plasma frequency is 5.25 eV along c, 5.12 along a and 3.19 along b, with a root mean square of 4.62. On their own k-mesh, these sums have 0.36 states per eV and atom at the Fermi level.", "The resistivity times λ is 12.0 × 10⁻¹⁶ Ω m² along c, 13.1 along a and 30.0 along b, with a harmonic mean of 15.6."]}, "run_times": {"this_property": ["r²SCAN single point with band energies, 8 runs (12 atoms, 240 k-points): from 5 s (bands at 72 k-points) to 75 s (bands at 561 k-points) on 16 vCPUs, summing to 4.1 min.", "BoltzTraP2, band interpolation and Boltzmann transport, 4 runs (12 atoms): from 6 s (7 bands, 72 irreducible k-points) to 12 s (8 bands, 1,122 irreducible k-points) on 4 vCPUs (Intel Xeon), summing to 35 s.", "Together these used 68 vCPU-minutes."]}}